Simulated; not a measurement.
{"formula": "SrPtSb", "space_group": "P-6m2", "property": "phonon spectrum", "method": {"name": "harmonic phonons by finite displacements in r²SCAN+rVV10", "program": "The DFT code for the forces and phonopy 4.13 for the interpolation, with our own scripts for the force constants and sums", "known_error": "In our tests on crystals that r²SCAN makes metals without moments, the entropy at 298 K was typically 2% from the measured one and at worst 13% too low (13 crystals), the highest optical frequency at Γ, without any longitudinal shift, typically 4% and at worst 14% (14), and the zone's boundary wasn't tested."}, "notes": ["The force constants are from frozen waves at 12 distinct wavevectors, on a superlattice that is at least 18 Å across.", "The electrons are smeared by 0.15 eV, which weakens any anomaly that comes from the Fermi surface.", "The sums over the modes are given whether or not the crystal survives to each temperature, and leave out anharmonicity, thermal expansion and the electrons' part.", "The k-points can move a metal's low modes far: in our tests a denser mesh raised one by half in one metal, and made a large imaginary one real in another.", "An instability that the Fermi surface causes between the calculated wavevectors could be missed, as could a weak one to a uniform strain.", "The Debye temperature is that of a Debye spectrum with the same mean frequency, and can lie far from the usual one, which rests on the sound waves.", "The dispersion's lines are in the reciprocal axes of the conventional cell, and run from Γ up to the wave that doubles the primitive cell. A point with * is interpolated, which is least sure for the lowest branches, and can make a real mode imaginary.", "The values leave out spin–orbit coupling.", "The remaining notes are on the crystal's structure and ground state.", "A real form can lie above another if it is made at high pressure or temperature. DFT can also misrank two forms, as r²SCAN puts rutile above anatase, and hcp Co above bcc."], "values": {"has_imaginary_modes": false, "highest_frequency_cm-1": 201, "optical_frequencies_at_gamma_cm-1": [73, 100, 100, 134, 192, 192], "frequencies_at_zone_boundary_cm-1": {"M": [45, 56, 70, 95, 98, 114, 121, 174, 196], "A": [50, 50, 58, 84, 90, 90, 120, 191, 191], "L": [50, 58, 63, 95, 100, 117, 123, 183, 193]}, "dispersion_cm-1": {"(ζ, 0, 0)": {"ζ = 0": [0, 0, 0, 73, 99, 99, 134, 192, 192], "ζ = 1/8*": [18, 19, 44, 71, 99, 100, 132, 189, 192], "ζ = 1/4": [34, 38, 68, 81, 97, 101, 127, 183, 192], "ζ = 3/8*": [43, 52, 68, 96, 96, 113, 119, 177, 194], "ζ = 1/2": [45, 56, 70, 95, 98, 114, 121, 174, 196]}, "(ζ, ζ, 0)": {"ζ = 0": [0, 0, 0, 73, 99, 99, 134, 192, 192], "ζ = 1/6*": [42, 44, 68, 85, 97, 104, 124, 182, 193], "ζ = 1/4": [56, 57, 70, 93, 95, 114, 117, 180, 195], "ζ = 1/3*": [60, 61, 74, 93, 98, 109, 117, 184, 196], "ζ = 1/2": [45, 56, 70, 95, 98, 114, 121, 174, 196]}, "(0, 0, ζ)": {"ζ = 0": [0, 0, 0, 73, 99, 99, 134, 192, 192], "ζ = 1/8*": [17, 17, 25, 73, 98, 98, 132, 191, 191], "ζ = 1/4": [33, 33, 48, 71, 95, 95, 128, 190, 190], "ζ = 3/8*": [45, 45, 59, 76, 92, 92, 123, 191, 191], "ζ = 1/2": [50, 50, 58, 84, 90, 90, 120, 191, 191]}}, "density_of_states": {"bin_width_cm-1": 20, "percent_of_modes": [0, 3, 24, 9, 17, 16, 8, 0, 3, 19, 0]}, "mean_frequency_cm-1": 106, "mean_frequency_by_element_cm-1": {"Sr": 102, "Pt": 87, "Sb": 129}, "debye_temperature_of_the_mean_frequency_K": 203, "widest_gap_cm-1": 40, "branch_groups": [{"branches": 7, "range_cm-1": [0, 134], "kinetic_energy_percent": {"Sr": 42, "Pt": 37, "Sb": 21}}, {"branches": 2, "range_cm-1": [174, 201], "kinetic_energy_percent": {"Sb": 76, "Pt": 20}}], "zero_point_energy_meV_per_atom": 19.7, "vibrational_free_energy_meV_per_atom": {"50 K": 18, "100 K": 11, "200 K": -19, "298 K": -60, "600 K": -231, "1000 K": -517}, "vibrational_entropy_J_per_K_mol_atoms": {"50 K": 8.3, "100 K": 20.1, "200 K": 35.4, "298 K": 45.0, "600 K": 62.2, "1000 K": 74.9}, "isochoric_heat_capacity_J_per_K_mol_atoms": {"50 K": 13.1, "100 K": 20.2, "200 K": 23.5, "298 K": 24.3, "600 K": 24.8, "1000 K": 24.9}, "isochoric_specific_heat_at_298_K_J_per_g_K": 0.18, "mean_on_site_force_constant_N_per_m": {"Sr": 57, "Pt": 112, "Sb": 148}, "rms_displacement_along_one_axis_at_298_K_Å": {"Sr": 0.109, "Pt": 0.1, "Sb": 0.102}, "rms_displacement_along_one_axis_at_0_K_Å": {"Sr": 0.046, "Pt": 0.036, "Sb": 0.039}, "rms_displacement_by_axis_at_298_K_Å": {"Sr": {"c": 0.102, "perpendicular to c": 0.112}, "Pt": {"c": 0.115, "perpendicular to c": 0.092}, "Sb": {"c": 0.129, "perpendicular to c": 0.085}}}, "structure": {"cell": {"a": 4.514, "c": 4.512}, "sites": [["Sr", "1a", 0, 0, 0], ["Pt", "1d", "1/3", "2/3", 0.5], ["Sb", "1f", "2/3", "1/3", 0.5]], "relaxed_in": "r²SCAN+rVV10", "starting_structure": "a calculated one from the Materials Project"}, "ground_state": {"method": "r²SCAN+rVV10", "program": "dft", "energy_above_hull_meV_per_atom": 6, "magnetic_order": "none"}, "notes_on_the_results": {"notes": ["The zone's boundary is listed only where a wave doubles the cell. The softest mode there has 58% of its kinetic energy on Pt, 29% on Sb and 14% on Sr, and moves the atoms mostly perpendicular to c. Pt moves furthest.", "The remaining notes are on the crystal's structure and ground state.", "The crystal lies 6 meV per atom above another structure of this formula, one from Alexandria in space group I4_1md."]}, "run_times": {"this_property": ["r²SCAN+rVV10 single point (3 atoms, 3,072 k-points): 26 s on 4 vCPUs (AMD EPYC).", "r²SCAN+rVV10 single point, 42 runs: from 21 s (3 atoms, 3,072 k-points) to 2.2 min (12 atoms, 768 k-points) on 16 vCPUs, summing to 53 min.", "phonopy, phonon spectrum and thermal properties from given force constants (3 atoms): 2 s on 4 vCPUs (AMD EPYC).", "phonopy, phonon density of states from given force constants (3 atoms): 2 s on 4 vCPUs (AMD EPYC).", "phonopy, phonon dispersion from given force constants (3 atoms): 1 s on 4 vCPUs (AMD EPYC).", "Together these used 14 vCPU-hours."]}}